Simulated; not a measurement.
{"fragment": "cyclo[CH2CH2CH2CH2CH2CH2]", "formula": "C6H12", "face": "W(110)", "about": "Part of a network of reactions for the thermal atomic layer deposition of W on itself. The slab was cut from the crystal at rev-vdW-DF2's lattice (a = 3.172 Å), and is 6.7 Å thick, with its lowest 50% of atoms held. In rev-vdW-DF2's tests of this slab with Cl, CO and an adatom, a finer k-mesh than the energies' moved an energy of adsorption by up to 0.04 eV (2.1%), a wider cell (where the site was the same) by 0.010 eV (0.5%), and more held layers by 0.02 eV (0.8%), where the percentages are of those energies' mean size.", "method": "Plane-wave PAW DFT. rev-vdW-DF2 made the structures and vibrations, from starts that learned potentials proposed, and r²SCAN+rVV10, optB88-vdW and RPBE are single points on those structures. optB88-vdW is close kin to rev-vdW-DF2, so their agreement shows little, and RPBE has no dispersion, so it binds large fragments too weakly. A star marks what is adsorbed. Each fragment is alone in its cell on a clean face, where a film that grows is crowded and rough. Energies are electronic, with no zero-point energy unless they say so. The slab is W64, with its lowest 32 atoms held, in a cell of 1.14 nm² by 25 Å, with a dipole correction. Its k-mesh is 3×3 for structures and 3×3 for energies, which are extrapolated from a Gaussian smearing of 0.2 eV. Each energy had a search for lower electronic states. rev-vdW-DF2's also tested for a magnet, and the other methods have spin only where it found one. Free molecules and solids were relaxed in rev-vdW-DF2 too, in cells and meshes of their own, and each method has one cutoff for them and the slab. Atoms count as bonded within 1.22 times the sum of their covalent radii plus 0.1 Å, and hollows of different stacking aren't told apart. Wavenumbers are with the slab held still, so by the reduced mass the stretch of a bond to one of its atoms is too low, by up to about half where that atom is much the lighter.", "search": "The learned potential PET-MAD relaxed 112 starts, which were made by docking it at random sites. It then tried 96 changes to the lowest. Another learned potential relaxed 144 more starts. DFT relaxed 4 of the proposed structures.", "known_errors": ["Against 9 binding energies of H, O and small molecules on Ru, Rh and Ir, derived from measurements, the mean absolute error was 0.33 eV (29% of the mean size) in rev-vdW-DF2, 0.49 (43%) in r²SCAN+rVV10, 0.33 (29%) in optB88-vdW and 0.29 (25%) in RPBE. In rev-vdW-DF2, all of them were too strong. RPBE's error is mostly that of NH₃ and two alkanes, which it binds too weakly or not at all. In rev-vdW-DF2, 7 differences between them of over 0.2 eV (0.61 on average) were 25% off, and 100% had the right sign. So rev-vdW-DF2 missed our pass mark (0.2 eV and 25%, with differences under 50% off and 85% right in sign). Trends between faces are barely tested. No measured case had a halogen, a precursor or a large ligand, or was on Mo or a compound.", "A random 75 early fragments were searched again, about three times as hard and from another seed. In rev-vdW-DF2 that found a state over 0.1 eV lower (3% of a mean formation energy) in 6 of them, by at most 0.8 eV. The larger ones among them had had about 50 to 65 starts on PET-MAD, where later ones have 112."], "adsorption_energy_eV": {"reaction": "cyclo[CH2CH2CH2CH2CH2CH2](g) → cyclo[CH2CH2CH2CH2CH2CH2]*", "rev-vdW-DF2": -0.64, "r²SCAN+rVV10": -0.77, "optB88-vdW": -0.72, "RPBE": 0.36, "range": "1.13 eV, 182% of their mean size (0.13 eV without RPBE)", "signs": "differ, but only by RPBE's"}, "formation_energy_eV": {"reaction": "6 CH4(g) → cyclo[CH2CH2CH2CH2CH2CH2]* + 6 H2(g)", "rev-vdW-DF2": 3.17, "r²SCAN+rVV10": 3.58, "optB88-vdW": 3.11, "RPBE": 5.07, "range": "1.96 eV, 53% of their mean size (0.47 eV without RPBE)", "signs": "agree"}, "desorption": {"about": "Whole, by detailed balance with an ideal gas, assuming that every collision sticks with no barrier, on 15 sites a nm². It may react sooner. The adsorbate's atoms vibrate harmonically on a rigid slab, with imaginary modes and those under 50 cm⁻¹ raised to that, which understates the entropy of what is loosely bound.", "°C": [200, 300, 400], "rev-vdW-DF2_zero_point_change_on_adsorbing_eV": -0.08, "free_energy_of_adsorption_at_10_Pa_eV": {"rev-vdW-DF2": [0.43, 0.65, 0.88], "r²SCAN+rVV10": [0.3, 0.52, 0.75], "optB88-vdW": [0.35, 0.58, 0.8]}, "log10_rate_constant_per_s": {"rev-vdW-DF2": [8.5, 9.7, 10.4], "r²SCAN+rVV10": [7.1, 8.5, 9.5], "optB88-vdW": [7.7, 9.0, 9.8], "range": [1.4, 1.2, 0.9]}, "unbound_at_this_structure_or_too_weakly_bound_for_a_rate_in": ["RPBE"]}, "in_rev-vdW-DF2": {"bonded": "no bond to the slab", "bonds_to_the_slab_Å": "none, and the nearest contact is 2.30 Å", "own_bonds_Å": {"C1–C4": 1.53, "C4–C7": 1.53, "C7–C10": 1.53, "C10–C13": 1.53, "C1–C16": 1.53, "C13–C16": 1.53}, "bader_charge_e": -0.03, "bader_charges_e": {"C1": 0.05, "C4": 0.04, "C7": 0.05, "C10": 0.04, "C13": 0.04, "C16": 0.04}, "work_function_eV": {"clean": 5.02, "with_it": 4.25}, "largest_move_of_a_slab_atom_Å": 0.02, "wavenumbers_cm-1": "38 46 62 77 83 97 229 230 357 423 424 493 742 746 791 845 849 860 864 986 1000 1018 1019 1080 1096 1119 1169 1173 1239 1241 1263 1296 1297 1306 1337 1338 1348 1351 1363 1416 1417 1432 2630 2635 2664 2904 2907 2911 2940 2949 2951 2967 2974 2976", "structure_Å": "C1 0.00 0.00 3.89; H2 -0.06 -0.05 5.00; H3 -0.94 -0.42 3.50; C4 0.14 1.46 3.47; H5 0.08 1.51 2.35; H6 -0.71 2.06 3.82; C7 1.47 2.07 3.90; H8 1.56 3.10 3.51; H9 1.50 2.14 5.00; C10 2.65 1.23 3.43; H11 3.61 1.66 3.75; H12 2.68 1.28 2.30; C13 2.53 -0.24 3.82; H14 3.36 -0.82 3.37; H15 2.65 -0.32 4.92; C16 1.19 -0.83 3.42; H17 1.10 -1.88 3.74; H18 1.15 -0.87 2.30"}, "run_times": ["a search for a fragment's poses with the learned potential PET-MAD (82 atoms): 383 s on 16 vCPUs (AMD EPYC).", "relaxations with a learned potential, and not DFT (82 atoms): 20 s on one shared H100.", "rev-vdW-DF2 relaxation of a slab, 5 runs (64 to 82 atoms): 78 to 1,276 s each on 16 vCPUs (AMD EPYC, Intel Xeon).", "rev-vdW-DF2 single point on a slab, with a search for lower electronic states, 3 runs (64 to 82 atoms): 122 to 674 s each on 16 vCPUs (AMD EPYC, Intel Xeon).", "r²SCAN+rVV10 single point on a slab, with a search for lower electronic states, 2 runs (64 to 82 atoms): 151 to 222 s each on 16 vCPUs (AMD EPYC).", "optB88-vdW single point on a slab, with a search for lower electronic states, 2 runs (64 to 82 atoms): 45 to 63 s each on 16 vCPUs (AMD EPYC, Intel Xeon).", "RPBE single point on a slab, with a search for lower electronic states, 2 runs (64 to 82 atoms): 29 to 61 s each on 16 vCPUs (AMD EPYC, Intel Xeon).", "rev-vdW-DF2 force constants of an adsorbate by finite differences in the DFT code, 3 runs (82 atoms): 1,390 to 2,276 s each on 16 vCPUs (AMD EPYC, Intel Xeon)."]}